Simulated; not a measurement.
{"formula": "SrAu6In4", "space_group": "P-6", "property": "plasma frequency and Fermi velocity", "method": {"name": "r²SCAN", "program": "The DFT code and BoltzTraP2 26.3.1", "known_error": "In our tests on 28 metals, its plasma frequencies missed the measured ones by 13% in the median and were mostly too high, most of all in the magnets Fe and FeSn, at 1.7 and 2.6 times the measured."}, "notes": ["BoltzTraP2 interpolated the bands from 286 irreducible k-points. The sums over the Fermi surface are at 300 K, without spin–orbit coupling. The plasma frequency is Drude's, unscreened. All electrons are taken to have one mean free path λ, which isn't calculated. Correlations that make electrons heavier are left out."], "structure": {"cell": {"a": 7.885, "c": 4.509}, "sites": [["Sr", "1a", 0, 0, 0], ["Au", "3j", 0.4711, 0.1013, 0], ["Au", "3k", 0.1292, 0.3914, 0.5], ["In", "1c", "1/3", "2/3", 0], ["In", "3k", 0.404, 0.2871, 0.5]], "relaxed_in": "r²SCAN", "starting_structure": "a calculated one from the Alexandria database"}, "values": {"plasma_frequency_eV": 4.99, "rms_fermi_velocity_1e5_m_per_s": 7.38, "resistivity_times_mean_free_path_1e-16_ohm_m2": 15.9, "lowest_plasma_frequency_eV": 4.63, "highest_plasma_frequency_eV": 5.65, "resistivity_times_mean_free_path_along_best_axis_1e-16_ohm_m2": 12.9, "resistivity_times_mean_free_path_along_worst_axis_1e-16_ohm_m2": 17.9}, "ground_state": {"method": "r²SCAN", "program": "dft", "energy_above_hull_meV_per_atom": 34, "magnetic_order": "none"}, "notes_on_the_results": {"notes": ["The plasma frequency is 4.63 eV in the ab plane and 5.65 along c, with a root mean square of 4.99. On their own k-mesh, these sums have 0.39 states per eV and atom at the Fermi level.", "The resistivity times λ is 17.9 × 10⁻¹⁶ Ω m² in the ab plane and 12.9 along c, with a harmonic mean of 15.9."]}, "run_times": {"this_property": ["r²SCAN single point with band energies (11 atoms, 225 k-points, bands at 48 k-points): 30 s on 4 vCPUs (AMD EPYC).", "r²SCAN single point with band energies, 4 runs (11 atoms, 225 k-points): from 19 s (bands at 112 k-points) to 37 s (bands at 320 k-points) on 16 vCPUs (AMD EPYC), summing to 1.8 min.", "BoltzTraP2, band interpolation and Boltzmann transport, 3 runs (11 atoms, 7 bands): from 7 s (112 irreducible k-points) to 8 s (48 irreducible k-points) on 4 vCPUs (AMD EPYC), summing to 22 s.", "Together these used 33 vCPU-minutes."]}}